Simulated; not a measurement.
{"formula": "V2As", "space_group": "Cmce", "property": "plasma frequency and Fermi velocity", "method": {"name": "r²SCAN", "program": "The DFT code and BoltzTraP2 26.3.1", "known_error": "In our tests on 28 metals, its plasma frequencies missed the measured ones by 13% in the median and were mostly too high, most of all in the magnets Fe and FeSn, at 1.7 and 2.6 times the measured."}, "notes": ["BoltzTraP2 interpolated the bands from 363 irreducible k-points. The sums over the Fermi surface are at 300 K, without spin–orbit coupling. The plasma frequency is Drude's, unscreened. All electrons are taken to have one mean free path λ, which isn't calculated. Correlations that make electrons heavier are left out.", "These are the figures of the magnetic order that is given, and can change much with that order.", "The remaining notes are on the crystal's structure and ground state.", "r²SCAN can give a metal moments that are too large, or that the real one lacks, and can choose the wrong order.", "r²SCAN's large moments on V made several metals' volumes over 5% too large in our tests."], "caution": "The crystal's structure or ground state is in some doubt; see the notes after the results.", "structure": {"cell": {"a": 13.084, "b": 5.173, "c": 5.182}, "sites": [["V", "8d", 0.1689, 0, 0], ["V", "8f", 0, 0.2168, 0.2175], ["As", "8d", 0.36, 0, 0]], "relaxed_in": "r²SCAN", "starting_structure": "a calculated one from the Open Quantum Materials Database"}, "values": {"plasma_frequency_eV": 2.19, "rms_fermi_velocity_1e5_m_per_s": 2.42, "resistivity_times_mean_free_path_1e-16_ohm_m2": 26.7, "lowest_plasma_frequency_eV": 1.08, "highest_plasma_frequency_eV": 2.61, "resistivity_times_mean_free_path_along_best_axis_1e-16_ohm_m2": 18.4, "resistivity_times_mean_free_path_along_worst_axis_1e-16_ohm_m2": 92.8}, "ground_state": {"method": "r²SCAN", "program": "dft", "energy_above_hull_meV_per_atom": 0, "magnetic_order": "antiferromagnetic"}, "notes_on_the_results": {"notes": ["The plasma frequency is 2.61 eV along b, 2.54 along a and 1.08 along c, with a root mean square of 2.19. On their own k-mesh, these sums have 0.46 states per eV and atom at the Fermi level.", "The resistivity times λ is 18.4 × 10⁻¹⁶ Ω m² along b, 21.1 along a and 92.8 along c, with a harmonic mean of 26.7.", "The remaining notes are on the crystal's structure and ground state.", "The crystal's relaxation began in space group I4/mmm with 6 atoms in the primitive cell, and didn't keep that symmetry.", "Against the structure on which the magnetic orders were first compared, the lowest one's relaxation strains the crystal by up to 1.2% and shifts atoms by up to 0.24 Å."]}, "run_times": {"this_property": ["r²SCAN single point with band energies, 3 runs (12 atoms, 512 k-points, spin-polarised): from 88 s (bands at 363 k-points) to 2.1 min (bands at 320 k-points) on 16 vCPUs (AMD EPYC), summing to 5.1 min.", "BoltzTraP2, band interpolation and Boltzmann transport, 2 runs (12 atoms, 10 bands): 5 s (128 irreducible k-points) and 6 s (363 irreducible k-points) on 4 vCPUs (AMD EPYC).", "Together these used 83 vCPU-minutes."]}}